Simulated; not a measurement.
{"formula": "Cu3Au", "space_group": "P6_3/mmc", "property": "orbital make-up of the electronic states", "method": {"name": "r²SCAN, with Löwdin's projections of the states", "program": "our DFT code", "known_error": "In our tests on 61 crystals, our DFT code and VASP agreed within 0.05 eV on a centre and 1 point on a share nine times in ten, but another choice of orbitals often changes a share by 10 to 60% of itself, and typically moves a centre by 0.1 eV, or by 0.3 for an early metal's d and 0.7 for a metal's p."}, "notes": ["Our DFT code projects the states on free atoms' orbitals, made orthogonal by Löwdin's method, and our own script averages over energy, so counts and shares are approximate.", "A shell's centre is the mean energy of the middle 80% of its filled states, over all its element's atoms, and its marks are the means around their 10% and 90% points. Its count includes its share of the bonds, so a formally empty shell has one too.", "Energies are from the Fermi level, and states are counted down to −12 eV. A shell may have gaps between its marks, so its centre is a mean and needn't be a level. Weight in a distant band can pull a mark far out, and the centre too.", "Densities of states are of both spins, and are converged to about 5%, except beside narrow peaks and in dips. Those at the Fermi level are averaged over about 0.1 eV, so beside a steep edge they take in its tail.", "These states are calculated without spin–orbit coupling, which would split Au 5d."], "caution": "Some of these results are doubtful; see the notes after them.", "values": {"filled_shells": {"Cu 3d": {"electrons_per_atom": 9.8, "centre_eV": -2.73, "lower_mark_eV": -4.5, "upper_mark_eV": -1.7}, "Au 5d": {"electrons_per_atom": 9.7, "centre_eV": -5.16, "lower_mark_eV": -6.4, "upper_mark_eV": -2.3}}, "states_at_the_fermi_level_per_eV_per_atom": 0.31, "mean_states_per_eV_per_atom_in_ranges_from_the_fermi_level": {"−1.5 to 0 eV": 0.33, "−0.3 to 0 eV": 0.28, "0 to 0.3 eV": 0.3, "0 to 1.5 eV": 0.26}, "shares_at_the_fermi_level_percent": {"Cu 3d": 25, "Au 5d": 8, "the rest": 67}, "states_at_the_fermi_level_per_eV_per_atom_of_its_element": {"Cu 3d": 0.1, "Au 5d": 0.096}}, "structure": {"cell": {"a": 5.286, "c": 4.303}, "sites": [["Cu", "6h", 0.839, 0.678, 0.25], ["Au", "2c", "1/3", "2/3", 0.25]], "relaxed_in": "r²SCAN", "starting_structure": "a calculated one from the Alexandria database"}, "ground_state": {"method": "r²SCAN", "program": "our DFT code", "energy_above_hull_meV_per_atom": 8, "magnetic_order": "none"}, "notes_on_the_results": {"notes": ["Within 1.5 eV of the Fermi level the density of states, per eV and atom and averaged over about 0.1 eV, is highest (0.54) at the lower end of that range. Within 1.5 eV of the Fermi level it is lowest (0.22) at +1.15 eV.", "The rest of the states lies in shells that aren't named, such as most elements' outer s, or in no orbital, as between the atoms. At the Fermi level it is so large that the named shells are a poor description. Most metals' empty p shells aren't projected on, so their neighbours' counts and shares take in part of that weight.", "The remaining notes are on the crystal's structure and ground state.", "The crystal lies 8 meV per atom above another structure of this formula, a measured one (COD 9013496) in space group Pm-3m."]}, "run_times": {"this_property": ["Our DFT code, r²SCAN single point with density of states (8 atoms, 8×8×8 k-mesh, 2,940-point k-mesh for the density of states): 77 s on 4 vCPUs (Intel Xeon)."]}}